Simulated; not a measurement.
{"formula": "Cu2CdSnTe4", "space_group": "I-42m", "property": "point defect", "of": {"defect": "Cr on Sn's site"}, "method": {"name": "DD-RSH-CAM supercell at one k-point, with the atoms held where r²SCAN+rVV10 left them after a search in PBEsol, and corrected for its size", "program": "VASP 6.6.1, with our DFT code for the band gap and the permittivities, and pydefect 0.10.1 for the correction", "known_error": "Only four levels of V to Ni in semiconductors were checked, which were 0.5 eV from measured ones on average and up to 1.2."}, "notes": ["Those differ slightly, which adds to the error of any difference between the runs, and can by itself fail a check.", "Only the nearest neighbours are listed, so longer bonds may be left out.", "The remaining notes are on the crystal's structure and ground state.", "r²SCAN+rVV10 puts Cu's and Ag's filled d levels too high, so such a compound's gap is typically 0.6 to 1.1 eV too narrow, and can close.", "With spin–orbit coupling a gap in r²SCAN+rVV10 is usually too narrow, so it needn't be nearer the real one than the gap without."], "caution": "Some of these results are doubtful; see the notes after them.", "values": {"host_band_gap_eV": 0.85, "stable_charges": null, "transition_levels": [{"charges": "0/-1", "above_valence_band_eV": null, "below_conduction_band_eV": null}, {"charges": "-1/-2", "above_valence_band_eV": null, "below_conduction_band_eV": null}]}, "structure": {"cell": {"a": 6.218, "c": 12.299}, "sites": [["Cu", "4d", 0, 0.5, 0.25], ["Cd", "2a", 0, 0, 0], ["Sn", "2b", 0, 0, 0.5], ["Te", "8i", 0.2479, 0.2479, 0.358]], "relaxed_in": "r²SCAN+rVV10", "starting_structure": "a calculated one from the Materials Project"}, "ground_state": {"method": "r²SCAN+rVV10", "program": "our DFT code", "energy_above_hull_meV_per_atom": 12, "magnetic_order": "none"}, "notes_on_the_results": {"notes": ["Charges from +2 to −2 were calculated, in a supercell of 48 atoms whose images lie 11.6 Å apart. There, at one mean-value k-point, away from Γ, VASP relaxed 25 defect structures with PBEsol, and then, with r²SCAN+rVV10, the best at each charge that the defect held. A relaxation stops, often at its first step in the second functional, once it is predicted to gain under 4 meV more in the first or 8 meV in the second, and that gain is counted. One that runs out of steps may have up to 50 meV left. The size correction (after Kumagai and Oba) uses a static permittivity of 12.9 to 13.7 by axis, from our DFT code's perturbation theory with r²SCAN. That functional gives this crystal a direct gap of only 0.21 eV, so the permittivity is a rough one, from a coarse k-mesh that avoids the points of high symmetry.", "VASP then ran DD-RSH-CAM on three of the defect's structures and on the perfect cell, with the atoms held. Those are the states that were stable in r²SCAN or might become so, and the hybrid hasn't tested any other charge. The valence-band top is the perfect cell's highest level, moved by r²SCAN's step from its k-point to the true top, and the gap of 0.9 eV is DD-RSH-CAM's by our DFT code. Spin–orbit coupling is left out, and may narrow that gap by up to a few tenths of an eV. DD-RSH-CAM's share of exact exchange falls from 100% at short range to 7% at long range, which is the inverse of the crystal's electronic permittivity, and is half way between at 0.4 Å. In our tests DD-RSH-CAM gives Cu₂O its measured gap, but makes those of CuCl, CuBr and CuI 0.5 to 0.8 eV too wide.", "A carrier is widely spread in the hybrid. In so small a cell its exchange with itself and the size correction then make its level too deep, so that isn't settled. In our tests such acceptors came out 0.15 to 0.35 eV deeper than measured.", "As the Fermi level rises through the gap, the defect's charge seems to go from 0 to −1, then −2. (0/−1) isn't settled, and came out 0.24 eV above the valence-band top and 0.61 eV below the conduction-band bottom. (−1/−2) isn't settled, and came out 0.56 eV above the valence-band top and 0.29 eV below the conduction-band bottom. No positive state was found to be stable in the gap.", "Counting from the valence-band top, the study from r²SCAN+rVV10's energies, in HSE06's gap of 0.7 eV, has (0/−1) at 0.54 eV. That puts (0/−1) 0.16 eV below HSE06's conduction-band bottom.", "At a charge of 0, with two unpaired electrons and 66% of the atoms' spin on one Cr, it has 4 Te at 2.64 Å, where Sn had 4 Te at 2.79 Å. At a charge of −1, with three unpaired electrons and 79% of the atoms' spin on one Cr, it has 4 Te at 2.66 Å, where Sn had 4 Te at 2.79 Å. At a charge of −2, with four unpaired electrons and 95% of the atoms' spin on one Cr, it has 4 Te at 2.67 to 2.70 Å, where Sn had 4 Te at 2.79 Å.", "At a charge of 0, DD-RSH-CAM leaves a force of 0.8 eV/Å, net of any in the perfect cell, on an atom, so that state might gain up to some tenths of an eV by relaxing. At a charge of 0 and −1 a carrier has a wide orbital, which in so small a cell gains up to 0.12 eV too much by exchange with itself, so it may be bound that much less.", "Where Cr has a partly filled d or f shell, its levels are less sure, since its structures and spins are r²SCAN's, and a hybrid too can misplace such a shell. At a charge of 0 the host's own atoms have taken moments in the hybrid, which the runs without spin lack. That can make it far too stable, so these levels and energies can't be trusted. That near the conduction-band bottom, and at so high a charge, (−1/−2) may not lie in the gap at all, given the error of the correction for the cell's size."]}, "run_times": {"this_property": ["Our DFT code, r²SCAN DFPT permittivity and Born charges with their ground state (8 atoms, 144 k-points, 9×9×9 k-mesh for the density and further k-points of its own for the field's response): 83 s on 16 vCPUs (AMD EPYC).", "Our DFT code, RPA@r²SCAN dielectric matrix at one q-point with its ground state (8 atoms, 4 k-points, 992 empty bands, 150 eV screening cutoff): 25 s on 16 vCPUs (AMD EPYC).", "Our DFT code, DD-RSH-CAM single point, 2 runs (8 atoms, 75 k-points): 67 s to 1.8 min each on 16 vCPUs.", "Our DFT code, DD-RSH-CAM's screened stand-in single point with band energies, 2 runs (8 atoms, 75 k-points): 77 s (bands at 3 k-points) and 97 s (bands at 2 k-points) on 16 vCPUs (AMD EPYC).", "Our DFT code, r²SCAN single point, 2 runs (8 atoms): 9 s (36 k-points) and 13 s (144 k-points) on 4 vCPUs (AMD EPYC).", "Our DFT code, r²SCAN single point with band energies, 4 runs (8 atoms): from 9 s (5×5×5 k-mesh, bands at 3 k-points) to 23 s (5×5×5 k-mesh, bands at 61 k-points) on 4 vCPUs (AMD EPYC), summing to 54 s.", "Our DFT code, HSE06 single point with band energies, 2 runs (8 atoms, 75 k-points): 79 s (bands at 2 k-points) and 1.8 min (bands at 3 k-points) on 16 vCPUs (AMD EPYC).", "Our DFT code, HSE06 single point (8 atoms, 75 k-points): 40 s on 16 vCPUs (AMD EPYC).", "Our DFT code, r²SCAN DFPT permittivity and Born charges with their ground state (8 atoms, 32 k-points): 8.8 min on 4 vCPUs (AMD EPYC).", "Our DFT code, r²SCAN DFPT Γ-point phonons with their ground state (8 atoms, 32 k-points): 29 min on 4 vCPUs (AMD EPYC).", "pydefect, finite-size charge corrections, 23 runs: 2 to 3 s each on 4 vCPUs, summing to 52 s.", "Its runs, timed or not, include those on the perfect crystal, and the semilocal search for the defect's structures."]}}